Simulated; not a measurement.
{"formula": "SrNiZn3", "space_group": "Pm-3m", "property": "Bader charges", "method": {"name": "r²SCAN, with Bader's analysis of the density", "program": "our DFT code", "known_error": "In our tests on over 100 crystals, our DFT code's and VASP's mean charges of an element differed by 0.01 e in the median, and by about 0.3 e at most, in perchlorates, where our DFT code's match a calculation with all the electrons."}, "notes": ["A Bader charge is not an oxidation state: in a salt it's usually smaller, and in an alloy it also counts how the atoms share the space.", "Our own script averages the atoms' charges, and gives any maximum of the density on a bond between two like atoms of a non-metal or metalloid to those atoms.", "Electrons between the atoms, as in an electride, count as an atom's unless the density has a maximum there."], "values": {"mean_charges_e": {"Sr": 1.36, "Ni": -0.73, "Zn": -0.21}, "mean_basin_volumes_Å3": {"Sr": 19.7, "Ni": 16.3, "Zn": 21.0}}, "structure": {"cell": {"a": 4.628}, "sites": [["Sr", "1a", 0, 0, 0], ["Ni", "1b", 0.5, 0.5, 0.5], ["Zn", "3c", 0, 0.5, 0.5]], "relaxed_in": "r²SCAN", "starting_structure": "a calculated one from the Alexandria database"}, "ground_state": {"method": "r²SCAN", "program": "our DFT code", "energy_above_hull_meV_per_atom": 58, "magnetic_order": "none"}, "run_times": {"this_property": ["Our DFT code, r²SCAN single point with Bader charges (5 atoms, 864 k-points): 13 s on 4 vCPUs (Intel Xeon)."]}}